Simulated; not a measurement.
{"formula": "BSeF", "space_group": "P3m1", "property": "refractive index and optical absorption", "method": {"name": "r²SCAN+rVV10 by independent particles, moved to HSE06's gap, without excitons, local fields, phonons or spin–orbit coupling", "program": "dft", "known_error": "In our tests on 54 crystals with direct gaps over 1.2 eV, it missed the refractive index measured below the gap by 3% on average, while Abbe numbers were about a quarter too high, and absorption near the edge was often only half the measured."}, "notes": ["Local fields would lower the index and the absorption most for light polarised perpendicular to its layers. In our tests on four layered semiconductors, that index less the one within the layers was 0.2 to 0.6 too high, so a large birefringence may be half the real one, and a small one many times too small or of the wrong sign.", "The remaining notes are on the crystal's structure and ground state.", "The gap in r²SCAN+rVV10 is typically 20 to 30% too narrow, by our tests."], "caution": "Some of these results are doubtful; see the notes after them.", "values": {"refractive_index_at_long_wavelengths": 2.12, "electronic_permittivity": 4.49, "refractive_index_at_589_nm": 2.19, "refractive_index_at_589_nm_by_polarisation": {"across c": 2.36, "along c": 1.81}, "birefringence_at_long_wavelengths": 0.486, "birefringence_at_589_nm": 0.55, "abbe_number": 23, "onset_of_direct_absorption_at_1_per_μm_eV": 5.08, "onset_above_band_gap_eV": 1.03, "onset_of_direct_absorption_at_10_per_μm_eV": 5.15, "direct_absorption_at_589_nm_per_μm": 0, "efficiency_of_an_ideal_solar_cell_0.5_μm_thick_by_direct_absorption_percent": 0.0}, "structure": {"cell": {"a": 3.276, "c": 5.102}, "sites": [["B", "1a", 0, 0, 0], ["Se", "1b", "1/3", "2/3", 0.1802], ["F", "1a", 0, 0, 0.7373]], "relaxed_in": "r²SCAN+rVV10", "starting_structure": "a calculated one from the Alexandria database"}, "ground_state": {"method": "r²SCAN+rVV10", "program": "dft", "energy_above_hull_meV_per_atom": 29, "magnetic_order": "none"}, "notes_on_the_results": {"notes": ["Every transition is moved up by 0.67 eV, which makes the least direct gap 5.08 eV, as in HSE06. The band gap in HSE06 is 4.05 eV, and without phonons nothing is absorbed between the two.", "The transition across r²SCAN+rVV10's least direct gap, at Γ, is allowed: its Kane energy 2|p|²/m is 14.92 eV, as a mean over polarisations (22 across c and 0.00 along c). That is summed over the 2 transitions within about 0.03 eV of the lowest.", "Some polarisation reaches 1 per μm at 5.08 eV, and at 5.61 eV all of them do, a spread of 0.53 eV. By axis, it is first reached at 5.08 eV across c and 5.61 eV along c.", "Up to 12 eV, the mean ε₂, smoothed by 0.1 eV, has peaks of 20 at 6.1 eV and 4.2 at 10.1 eV.", "Spin–orbit coupling, which is left out, narrows the least direct gap by 0.13 eV, and may move the onsets by as much.", "The onsets share the error of HSE06's gap. In our tests on crystals other than halides to which it gave 4 to 6 eV, HSE06 missed 14 measured band gaps by 0.4 eV on average, nearly always too narrow, and 28 edges of absorption by as much, either way."]}, "run_times": {"this_property": ["HSE06 single point (3 atoms, 144 k-points): 5 s on 16 vCPUs (AMD EPYC).", "r²SCAN+rVV10 single point with independent-particle optics (3 atoms, 450 k-points, 24 bands, k·p interpolation between the k-points): 16 s on 4 vCPUs (AMD EPYC).", "r²SCAN+rVV10 single point with independent-particle optics (3 atoms, 450 k-points, 1 k-point for the optics, 7 empty bands): 7 s on 4 vCPUs (AMD EPYC).", "Together these used 2.9 vCPU-minutes."]}}